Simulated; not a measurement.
{"formula": "Cs5RbAu2O", "space_group": "I4mm", "property": "relaxed structure and formation energy", "method": {"name": "r²SCAN", "program": "our DFT code", "known_error": "On alloys and other crystals with few anions or none in our tests, it missed measured formation enthalpies by 0.05 eV per atom and volumes by 1.5% on average. Its competing phases and elements may have used any of our builds. Put on one zero, their energies agreed within 0.13 meV per atom in nine of ten, but about one magnetic run in fifty ended in another state."}, "notes": ["A learned potential took the relaxation's first steps, and DFT finished it. No distortion of lower symmetry was looked for, except any that an order of spins or orbitals brings, so the crystal may be unstable against one.", "The values with spin–orbit coupling rest on a further run, with no atom moved. All the others leave it out. In our tests on six compounds, our DFT code and VASP differed by 0.01 eV per atom on average in the coupling's effect on the formation energy.", "The hull is built from a list of measured and predicted phases of these elements, in the same method. Most of those were relaxed by a learned potential and then loosely by DFT, which in a few left the potential's cell as it was.", "In our tests the cohesive energies of 22 transition metals missed by 0.4 eV per atom on average, and a compound carries its elements' errors in proportion.", "The states at the Fermi level are averaged over about 0.1 eV.", "A label such as Cs1 counts that element's sites, in the structure's order.", "The formation energy is relative to bcc Cs, bcc Rb, fcc Au and O₂ molecules.", "Our list of phases has no other structure of this formula, so none was compared."], "structure": {"cell": {"a": 8.155, "c": 11.579}, "sites": [["Cs", "2a", 0, 0, 0], ["Cs", "8c", 0.2402, 0.2402, 0.2441], ["Rb", "2a", 0, 0, 0.4731], ["Au", "4b", 0, 0.5, 0.4913], ["O", "2a", 0, 0, 0.2358]], "relaxed_in": "r²SCAN", "before_relaxation": {"source": "a calculated one from the Alexandria database", "space_group": "I4mm", "cell": {"a": 8.474, "c": 11.845}, "sites": [["Cs", "2a", 0, 0, 0], ["Cs", "8c", 0.2363, 0.2363, 0.2416], ["Rb", "2a", 0, 0, 0.4708], ["Au", "4b", 0, 0.5, 0.4834], ["O", "2a", 0, 0, 0.2342]]}}, "values": {"formation_energy_eV_per_atom": -0.496, "energy_above_hull_meV_per_atom": 67, "cohesive_energy_eV_per_atom": 2.03, "band_gap_eV": 0.0, "states_at_fermi_level_per_eV_per_atom": 0.73, "unenhanced_sommerfeld_coefficient_mJ_per_K2_per_mol_of_atoms": 1.71, "density_g_per_cm3": 5.0, "volume_Å3_per_atom": 42.78, "magnetic_order": "none", "formation_energy_with_spin_orbit_eV_per_atom": -0.479, "band_gap_with_spin_orbit_eV": 0.0, "states_at_fermi_level_with_spin_orbit_per_eV_per_atom": 0.76, "dimensions_of_bonding": 3, "is_polar": true, "nearest_neighbours_Å": {"Cs–O": 2.73, "Rb–O": 2.75, "Cs–Au": 4.06}, "neighbours": {"Cs1": "1 O at 2.73 Å, 4 Cs at 3.96 Å and 4 Au at 4.08 Å", "Cs2": "1 O at 2.77 Å, 1 Rb at 3.83 Å, 3 Cs (2 at 3.92 and 1 at 3.96 Å) and 4 Au (2 at 4.06 and 2 at 4.11 Å)", "Rb": "1 O at 2.75 Å, 4 Cs at 3.83 Å and 4 Au at 4.08 Å", "Au": "10 Cs (4 at 4.06, 2 at 4.08 and 4 at 4.11 Å) and 2 Rb at 4.08 Å [cuboctahedron]", "O": "5 Cs (1 at 2.73 and 4 at 2.77 Å) and 1 Rb at 2.75 Å [OCs₅Rb octahedron]"}, "lowest_mixture_of_other_formulas": [{"formula": "Cs3Rb2Au4", "space_group": "P2_1/c", "share_of_atoms": 0.471, "formation_energy_eV_per_atom": -0.333, "structure_is_from": "our own calculations"}, {"formula": "Cs11O3", "space_group": "P2_1/c", "share_of_atoms": 0.458, "formation_energy_eV_per_atom": -0.767, "structure_is_from": "the Materials Project"}, {"formula": "Cs3AuO", "space_group": "P6_3/mmc", "share_of_atoms": 0.065, "formation_energy_eV_per_atom": -0.85, "structure_is_from": "the Materials Project"}, {"formula": "Rb", "share_of_atoms": 0.006}], "energy_above_that_mixture_meV_per_atom": 67}, "notes_on_the_results": {"notes": ["No moments survive from a start with parallel spins. The first, coarse run had moments, which died in the relaxation."]}, "run_times": {"relaxation_and_ground_state": ["The learned potential PET-MAD, first guess at the structure, which DFT may not use (9 atoms): 13 s on 4 vCPUs (AMD EPYC).", "Our DFT code, r²SCAN single point, 3 runs (9 atoms): from 10 s (5×5×5 k-mesh, light settings) to 39 s (3×3×3 k-mesh, spin-polarised) on 4 vCPUs (Intel Xeon), summing to 71 s.", "Our DFT code, r²SCAN relaxation, 3 runs (9 atoms): from 13 s (6×6×6 k-mesh, 4 steps) to 75 s (5×5×5 k-mesh, spin-polarised, 5 steps) on 16 vCPUs (Intel Xeon), summing to 2.1 min.", "Our DFT code, r²SCAN single point with band energies (9 atoms, 5×5×5 k-mesh, bands at 59 k-points): 19 s on 16 vCPUs (Intel Xeon).", "Our DFT code, r²SCAN single point with density of states (9 atoms, 75 k-points, 600-point k-mesh for the density of states): 11 s on 16 vCPUs (Intel Xeon).", "Our DFT code, r²SCAN+SOC single point with density of states (9 atoms, 75 k-points, 600-point k-mesh for the density of states): 51 s on 16 vCPUs (Intel Xeon).", "Together these used 60 vCPU-minutes."]}}